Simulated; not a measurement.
{"formula": "Hf6C3ON2", "space_group": "C2/m", "property": "optical response and colour of a metal", "method": {"name": "r²SCAN", "program": "dft", "known_error": "In our tests on 21 metals, its reflectance near 633 nm missed the measured one by 4 percentage points in the median, but by 19 to 28 in copper, TiN and AuAl₂, and in an earlier test by 38 in VN."}, "notes": ["The spectrum is that of independent particles, without local fields or spin–orbit coupling. The free electrons' damping isn't calculated, but taken as 0.1 eV. The transitions between bands are smeared by 0.1 eV, and their lifetimes, which would smooth peaks and dips, are left out.", "A reflectance is a flat surface's at normal incidence, and the colour is that of its mirror reflection in daylight. They and ε are means over polarisations. The film is free-standing and has that mean ε, and the sunlight is AM1.5G. The sphere is far smaller than the wavelength, and a value for a range is a mean over photon energy. The dip is the lowest clear local minimum from 390 to 750 nm, and its place is only rough.", "The lowest plasmon is taken as the first energy at which ε₁ rises through zero with an ε₂ under 2, or under 5 if that zero is sharp. The strongest peak of energy loss can lie far higher. Over 8 eV ε₁ often grazes zero, so the plasmon can be many eV wide, and another zero could have counted. Its energy hasn't been tested against measurement."], "structure": {"cell": {"a": 14.162, "b": 3.24, "c": 6.505, "beta": 103.49}, "sites": [["Hf", "4i", 0.1669, 0, 0.0853], ["Hf", "4i", 0.1717, 0, 0.5831], ["Hf", "4i", 0.4984, 0, 0.7646], ["C", "2a", 0, 0, 0], ["C", "4i", 0.3343, 0, 0.6657], ["O", "2c", 0, 0, 0.5], ["N", "4i", 0.3355, 0, 0.1711]], "relaxed_in": "r²SCAN", "starting_structure": "a calculated one from the Alexandria database"}, "values": {"unscreened_plasma_energy_of_free_electrons_eV": 5.16, "least_unscreened_plasma_energy_over_polarisations_eV": 4.24, "polarisation_of_plasmon_and_onset": "in the direction in which the crystal conducts best", "lowest_plasmon_eV": 19.75, "interband_onset_eV": null, "reflectance_percent": {"450 nm": 23, "550 nm": 57, "633 nm": 69, "650 nm": 71}, "permittivity_at_633_nm": {"ε1": -7.5, "ε2": 6.5}, "dip_in_reflectance": {"wavelength_nm": 410, "reflectance_percent": 19}, "interband_ε2": {"0.5 eV": 58, "0.75 eV": 45, "1 eV": 24, "1.25 eV": 13, "1.5 eV": 8.8, "2 eV": 5.9, "3 eV": 3.6, "5 eV": 6.0}, "plasmonic_quality_−ε1/ε2_at_633_nm": 1.1, "colour_CIELAB": {"L*": 80, "a*": 1, "b*": 38, "C*": 38}, "sunlight_absorbed_by_an_opaque_piece_percent": 35, "daylight_through_a_10_nm_film_percent": 58, "width_of_hyperbolic_range_eV": 0.0, "absorption_of_a_small_sphere_in_water_um2_per_um3": {"400 to 700 nm": 37, "700 to 1350 nm": 4.5}, "mean_interband_ε2_from_800_to_2500_nm": 28}, "ground_state": {"method": "r²SCAN", "program": "dft", "energy_above_hull_meV_per_atom": 38, "magnetic_order": "none"}, "notes_on_the_results": {"notes": ["The free electrons' plasma energy is 5.16 eV (6.1 along b, 4.9 at 34° from c and 4.2 at 21° from a). The plasmon is given for light polarised in the direction in which the crystal conducts best. That polarisation's ε₁ first rises through zero at 2.64 eV, but with an ε₂ of 3.0 that is too damped to count as a plasmon. With such a loss a zero counts only if its width is under a fifth of its energy, and this one's width is 0.95 eV. The lowest zero that is sharp, or has little loss, is the plasmon at 19.75 eV.", "For light polarised in the direction in which the crystal conducts best, the ε₂ of the transitions between bands is already over 1 at 0.3 eV, the lowest energy that is looked at, so no onset is given. A clear window, in which it stays under 1 just above the plasmon, is looked for only where the plasmon lies under 5 eV.", "At 633 nm, by axis, ε is −8.7 + 5.9i at 33° from a, −7.4 + 3.2i along b and −6.3 + 10i at 20° from c. Depending on the polarisation, the reflectance runs from 59 to 77%, a contrast of 19 points by the unrounded values.", "Between 0.5 and 5 eV, a small sphere of it in water absorbs with its most prominent peak at 2.36 eV, where its cross-section for each volume is 65 μm² per μm³ and ε is −2.7 + 2.7i for the polarisation that absorbs most. The sphere's plasmon needs ε₁ near −3.5 and a small ε₂.", "From 2.57 eV to 2.75 eV, ε₁ is negative for one polarisation and positive for another. But to count as hyperbolic it has to be larger in size than ε₂ in both, and no such range is 0.05 eV wide. Within that stretch it comes nearest at 2.66 eV, where ε is −0.65 + 3.5i at 37° from a and 0.86 + 4.5i at 23° from c."]}, "run_times": {"this_property": ["r²SCAN single point with independent-particle optics (12 atoms, 450 k-points, 171 bands, k·p interpolation between the k-points): 79 s on 16 vCPUs (AMD EPYC)."]}}